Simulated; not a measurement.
{"formula": "Sr3Co2O5Cl2", "space_group": "Imm2", "property": "Bader charges", "method": {"name": "r²SCAN+U (U = 2.3 eV on Co), with Bader's analysis of the density", "program": "our DFT code", "known_error": "In our tests on over 100 crystals, our DFT code's and VASP's mean charges of an element differed by 0.01 e in the median, and by about 0.3 e at most, in perchlorates, where our DFT code's match a calculation with all the electrons."}, "notes": ["Sites are numbered by element in the order of the structure's list, and are given only where an element's atoms differ by 0.05 e or more.", "A Bader charge is not an oxidation state: in a salt it's usually smaller, and in an alloy it also counts how the atoms share the space.", "Our own script averages the atoms' charges, and gives any maximum of the density on a bond between two like atoms of a non-metal or metalloid to those atoms.", "The remaining notes are on the crystal's structure and ground state.", "In our tests on oxides, the gap in r²SCAN with a U missed measured ones by 0.5 eV on average, and was about as often too wide as too narrow.", "r²SCAN+U can choose the wrong magnetic order, or give one to a crystal that really has none.", "With a U, an order of the d orbitals can distort a crystal far more than it really does."], "structure": {"cell": {"a": 4.075, "b": 23.987, "c": 3.76}, "sites": [["Sr", "2a", 0, 0, 0], ["Sr", "4d", 0, 0.1552, 0.0044], ["Co", "4d", 0, 0.4218, 0.0071], ["O", "2b", 0, 0.5, 0.973], ["O", "4d", 0, 0.0847, 0.5039], ["O", "4d", 0, 0.4076, 0.4985], ["Cl", "4d", 0, 0.2961, 0.0031]], "relaxed_in": "r²SCAN+U (U = 2.3 eV on Co)", "starting_structure": "a measured one from the Crystallography Open Database"}, "values": {"mean_charges_e": {"Sr": 1.61, "Co": 1.64, "O": -1.3, "Cl": -0.81}, "charges_of_unlike_sites_e": {"O1": -1.26, "O2": -1.34, "O3": -1.27}, "mean_basin_volumes_Å3": {"Sr": 16.3, "Co": 8.2, "O": 12.8, "Cl": 27.4}}, "ground_state": {"method": "r²SCAN+U", "program": "our DFT code", "energy_above_hull_meV_per_atom": 16, "magnetic_order": "antiferromagnetic"}, "notes_on_the_results": {"notes": ["The remaining notes are on the crystal's structure and ground state.", "The crystal's relaxation began in space group I4/mmm with 12 atoms in the primitive cell, and didn't keep that symmetry."]}, "run_times": {"this_property": ["Our DFT code, r²SCAN+U single point with Bader charges (24 atoms, 120 k-points, spin-polarised): 1.8 min on 16 vCPUs (AMD EPYC)."]}}